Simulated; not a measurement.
{"formula": "Rh4ZnAl3", "space_group": "Pmmm", "property": "Bader charges", "method": {"name": "r²SCAN, with Bader's analysis of the density", "program": "our DFT code", "known_error": "In our tests on over 100 crystals, our DFT code's and VASP's mean charges of an element differed by 0.01 e in the median, and by about 0.3 e at most, in perchlorates, where our DFT code's match a calculation with all the electrons."}, "notes": ["Sites are numbered by element in the order of the structure's list, and are given only where an element's atoms differ by 0.05 e or more.", "A Bader charge is not an oxidation state: in a salt it's usually smaller, and in an alloy it also counts how the atoms share the space.", "Our own script averages the atoms' charges, and gives any maximum of the density on a bond between two like atoms of a non-metal or metalloid to those atoms.", "Electrons between the atoms, as in an electride, count as an atom's unless the density has a maximum there."], "values": {"mean_charges_e": {"Rh": -1.67, "Zn": 0.46, "Al": 2.08}, "charges_of_unlike_sites_e": {"Rh1": -1.34, "Rh2": -1.95, "Rh3": -1.7, "Al1": 2.13, "Al2": 2.05}, "mean_basin_volumes_Å3": {"Rh": 20.0, "Zn": 10.4, "Al": 5.0}}, "structure": {"cell": {"a": 2.975, "b": 4.215, "c": 8.418}, "sites": [["Rh", "1a", 0, 0, 0], ["Rh", "1c", 0, 0, 0.5], ["Rh", "2r", 0, 0.5, 0.2553], ["Zn", "1f", 0.5, 0.5, 0], ["Al", "1h", 0.5, 0.5, 0.5], ["Al", "2s", 0.5, 0, 0.2473]], "relaxed_in": "r²SCAN", "starting_structure": "a calculated one from the Alexandria database"}, "ground_state": {"method": "r²SCAN", "program": "our DFT code", "energy_above_hull_meV_per_atom": 1, "magnetic_order": "none"}, "run_times": {"this_property": ["Our DFT code, r²SCAN single point with Bader charges (8 atoms, 840 k-points): 26 s on 4 vCPUs (AMD EPYC)."]}}